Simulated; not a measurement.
{"formula": "Ba2LuO3Br", "space_group": "P4/nmm", "property": "spin–orbit splittings at the band edges", "method": {"name": "r²SCAN with spin–orbit coupling", "program": "dft", "known_error": "In our tests on 11 semiconductors with no atom heavier than tellurium, r²SCAN's split-off energies were typically 5% under the measured ones (in Carrier and Wei, arXiv:cond-mat/0403409), while its gaps are usually too narrow, and its spin splittings have had only one test against measurement (Sakano et al., arXiv:1205.3005)."}, "notes": ["The bands, and so the gap, were made self-consistent with spin–orbit coupling, with no atom moved.", "The crystal has an inversion, which with time reversal keeps every level twofold, so no band's spins are split.", "r²SCAN puts lutetium's filled 4f level too high, so it may form the valence top here or mix into it, where a real crystal's doesn't.", "The remaining notes are on the crystal's structure and ground state.", "The gap in r²SCAN is typically 20 to 30% too narrow, by our tests."], "structure": {"origin_choice": 2, "cell": {"a": 4.352, "c": 15.318}, "sites": [["Ba", "2c", 0.25, 0.25, 0.0922], ["Ba", "2c", 0.25, 0.25, 0.3394], ["Lu", "2c", 0.25, 0.25, 0.7909], ["O", "2c", 0.25, 0.25, 0.9267], ["O", "4f", 0.75, 0.25, 0.2301], ["Br", "2c", 0.25, 0.25, 0.578]], "relaxed_in": "r²SCAN", "starting_structure": "a guess, made by putting other elements into another crystal's structure, and relaxing or resizing it with learned potentials"}, "values": {"r²SCAN_gap_without_the_coupling_eV": 3.65, "r²SCAN_gap_with_the_coupling_eV": 3.44, "valence_top_at": "Γ", "conduction_bottom_at": "Γ", "valence_spin_splitting_meV": 0, "valence_spin_splitting_coefficient_α_eV_Å": 0, "conduction_spin_splitting_meV": 0, "conduction_spin_splitting_coefficient_α_eV_Å": 0}, "ground_state": {"method": "r²SCAN", "program": "dft", "energy_above_hull_meV_per_atom": 0, "magnetic_order": "none"}, "notes_on_the_results": {"notes": ["Without the coupling, neither edge is a threefold level that lies clear of the other bands, so no split-off energy is given."]}, "run_times": {"this_property": ["r²SCAN+SOC single point with band energies (14 atoms, 32 k-points, with a search for the band edges over many further k-points): 11 s on 16 vCPUs (Intel Xeon)."]}}